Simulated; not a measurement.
{"formula": "Cd5OS4", "space_group": "I-4m2", "property": "point defect", "of": {"defect": "F on S's site", "site": ["S", "4f", 0, 0.5, 0.6627]}, "method": {"name": "HSE06 supercell at one k-point, with the atoms held where r²SCAN left them after a search in PBEsol, and corrected for its size", "program": "VASP 6.6.1, with our DFT code for the band gap and the permittivities, and pydefect 0.10.1 for the correction"}, "notes": ["Only the nearest neighbours are listed, so longer bonds may be left out.", "A shallow level's depth isn't the hybrid's own, since the model takes its mass and permittivity from the study in r²SCAN.", "The remaining notes are on the crystal's structure and ground state.", "The gap of an oxide of Zn, Cd, In or tetravalent Sn in r²SCAN is often half the real one."], "structure": {"cell": {"a": 4.093, "c": 27.639}, "sites": [["Cd", "2a", 0, 0, 0], ["Cd", "4e", 0, 0, 0.2165], ["Cd", "4e", 0, 0, 0.3913], ["O", "2c", 0, 0.5, 0.25], ["S", "4f", 0, 0.5, 0.0543], ["S", "4f", 0, 0.5, 0.6627]], "relaxed_in": "r²SCAN", "starting_structure": "a calculated one, made by putting other elements into a structure from the Materials Project or the Crystallography Open Database and relaxing it with the learned potential PET-OMat"}, "values": {"host_band_gap_eV": 1.74, "stable_charges": [1, 0], "transition_levels": [{"charges": "+1/0", "above_valence_band_eV": 1.72, "below_conduction_band_eV": 0.02, "kind": "shallow donor"}]}, "ground_state": {"method": "r²SCAN", "program": "our DFT code", "energy_above_hull_meV_per_atom": 48, "magnetic_order": "none"}, "notes_on_the_results": {"notes": ["Charges from +1 to −1 were calculated, in a supercell of 90 atoms whose images lie 12.3 Å apart. There, at one mean-value k-point, away from Γ, VASP relaxed 13 defect structures with PBEsol, and then, with r²SCAN, the best at each charge that the defect held. A relaxation stops, often at its first step in the second functional, once it is predicted to gain under 4 meV more in the first or 8 meV in the second, and that gain is counted. One that runs out of steps may have up to 50 meV left. The size correction (after Kumagai and Oba) uses a static permittivity of 9.7 to 10.2 by axis. Of two sites it is on the one that is lowest at a charge of +1, by 0.18 eV in PBEsol. Its other charges were started only there, and on another site its levels may differ.", "VASP then ran HSE06 on three of the defect's structures and on the perfect cell, with the atoms held. Those are the states that were stable in r²SCAN or might become so, and the hybrid hasn't tested any other charge. The valence-band top is the perfect cell's highest level, moved by r²SCAN's step from its k-point to the true top, and the gap of 1.7 eV is HSE06's by our DFT code.", "As the Fermi level rises through the gap, the defect's charge goes from +1 to 0. (+1/0) is shallow: no deeper state of its electron was found, and a hydrogen-like model with a calculated band mass of 0.16 free-electron masses binds it by roughly 0.022 eV. No negative state was found to be stable in the gap (though the crossing (+1/−1) lies only 0.36 eV inside the conduction band).", "Counting from the valence-band top, the study from r²SCAN's energies, in the same gap, has (+1/0) shallow, about 0.022 eV from the conduction-band bottom by a hydrogen-like model.", "At a charge of +1, it has 3 Cd at 2.36 Å, where S had 4 Cd at 2.53 Å (of which 1 Cd is now 3.41 Å away), and lies 0.4 Å off the site.", "At a charge of −1 the extra electrons spread widely from each of the search's usual starting structures that settled in PBEsol, whose conduction band lies too low. So four distorted starting structures were relaxed again at a k-point where that band lies 0.71 eV higher. The lowest structure that kept those electrons localised was relaxed in r²SCAN at the usual k-point, and kept them there too."], "on_the_method": {"known_error": "Twenty donors' levels were 0.13 eV from measured ones on average, but the eight deeper than 0.1 eV were 0.3 off and the worst 1.2."}}, "run_times": {"this_property": ["Our DFT code, r²SCAN single point (10 atoms, 49 k-points): 9 s on 4 vCPUs (AMD EPYC).", "Our DFT code, HSE06 single point with band energies (10 atoms, 81 k-points, bands at 1 k-point): 65 s on 16 vCPUs (AMD EPYC).", "Our DFT code, r²SCAN single point with band energies (10 atoms, 147 k-points, bands at 4 k-points): 14 s on 4 vCPUs (AMD EPYC).", "Our DFT code, r²SCAN DFPT Γ-point phonons, permittivity and Born charges with their ground state (10 atoms, 128 k-points, further k-points of its own for the field's response): 92 s on 16 vCPUs (AMD EPYC).", "pydefect, finite-size charge corrections, 14 runs: 2 to 3 s each on 4 vCPUs (AMD EPYC), summing to 34 s.", "Its runs, timed or not, include those on the perfect crystal, and the semilocal search for the defect's structures."]}}